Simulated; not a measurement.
{"formula": "K4MgNp3O12", "space_group": "Im-3m", "property": "relaxed structure and formation energy", "method": {"name": "r²SCAN", "program": "dft", "known_error": "On compounds of Pa to Cm in our tests, with or without rVV10, it missed over 50 measured formation enthalpies by 0.07 to 0.08 eV per atom and 147 volumes by 2.2% on average."}, "notes": ["A learned potential took the relaxation's first steps, and DFT finished it. No distortion of lower symmetry was looked for, except any that an order of spins or orbitals brings, so the crystal may be unstable against one.", "The values with spin–orbit coupling rest on a further run, with no atom moved and the spins started along c. All the others leave it out. With Pa to Cm we haven't tested the coupling's effect on the formation energy against measurement, and it can differ much between functionals and between programs.", "The hull is built from a list of measured and predicted phases of these elements, in the same method. Most of those were relaxed by a learned potential and then loosely by DFT, which in a few left the potential's cell as it was.", "In our tests the cohesive energies of Th to Cm missed by up to 1 eV per atom.", "A label such as O1 counts that element's sites, in the structure's order.", "The formation energy is relative to bcc K, hcp Mg, α-Np and O₂ molecules.", "Our list of phases has no other structure of this formula, so none was compared.", "A partly filled 5f shell has several states in r²SCAN, and a calculation can end in one that is up to 0.1 eV per atom above the lowest, with another gap and another ranking of the magnetic orders.", "The moments on neptunium are the spins alone, without the orbital moment, which opposes the spin and is usually as large or larger. The real moments on neptunium, and their order, may be quite different, or they may vanish.", "Neptunium has no stable isotope, so this crystal is radioactive.", "With spin–orbit coupling a gap in r²SCAN is usually too narrow, so it needn't be nearer the real one than the gap without.", "r²SCAN can choose the wrong magnetic order, or give one to a crystal that really has none."], "caution": "Some of these results are doubtful; see the notes after them.", "structure": {"cell": {"a": 8.399}, "sites": [["K", "8c", 0.25, 0.25, 0.25], ["Mg", "2a", 0, 0, 0], ["Np", "6b", 0, 0.5, 0.5], ["O", "12d", 0.25, 0, 0.5], ["O", "12e", 0.2663, 0, 0]], "relaxed_in": "r²SCAN", "before_relaxation": {"source": "a calculated one from the Alexandria database", "space_group": "Im-3m", "cell": {"a": 8.481}, "sites": [["K", "8c", 0.25, 0.25, 0.25], ["Mg", "2a", 0, 0, 0], ["Np", "6b", 0, 0.5, 0.5], ["O", "12d", 0.25, 0, 0.5], ["O", "12e", 0.2665, 0, 0]]}}, "values": {"formation_energy_eV_per_atom": -2.83, "energy_above_hull_meV_per_atom": 12, "cohesive_energy_eV_per_atom": 5.44, "band_gap_eV": 1.72, "density_g_per_cm3": 6.07, "volume_Å3_per_atom": 14.81, "magnetic_order": "antiferromagnetic", "kind_of_order_is_decided_in_this_method": true, "net_moment_μB_per_formula_unit": 0.0, "formation_energy_with_spin_orbit_eV_per_atom": -2.869, "band_gap_with_spin_orbit_eV": 1.21, "dimensions_of_bonding": 3, "is_polar": false, "nearest_neighbours_Å": {"Np–O": 1.96, "Mg–O": 2.24, "K–O": 2.97}, "neighbours": {"K": "12 O at 2.97 Å [KO₁₂ cuboctahedron]", "Mg": "6 O at 2.24 Å [MgO₆ octahedron]", "Np": "6 O (2 at 1.96 and 4 at 2.10 Å) [NpO₆ octahedron]", "O1": "2 Np at 2.10 Å (180° apart) and 4 K at 2.97 Å", "O2": "1 Np at 1.96 Å, 1 Mg at 2.24 Å and 4 K at 2.97 Å"}, "shortest_distances_of_other_pairs_Å": {"K–Mg": 3.64, "K–Np": 3.64}, "lowest_mixture_of_other_formulas": [{"formula": "K2Np2O7", "space_group": "Imma", "share_of_atoms": 0.55, "formation_energy_eV_per_atom": -2.895, "structure_is_from": "Alexandria"}, {"formula": "K2NpO4", "space_group": "I4/mmm", "share_of_atoms": 0.35, "formation_energy_eV_per_atom": -2.722, "structure_is_from": "the Materials Project"}, {"formula": "MgO", "space_group": "Fm-3m", "share_of_atoms": 0.1, "formation_energy_eV_per_atom": -2.973, "structure_is_from": "the Materials Project"}], "energy_above_that_mixture_meV_per_atom": 12}, "notes_on_the_results": {"notes": ["Through its 6 O, Mg shares corners with 6 Np. Through its 6 O, Np shares corners with 2 Mg and 4 Np (Np–O–Np 180°). That count leaves out K.", "Whether the band gap is direct is left open, since the calculated cell, of 40 atoms, is nearly 8 copies of a smaller one, whose bands it folds together. r²SCAN puts the filled 5f levels of neptunium too high and the empty ones too low, so the real gap may be much wider than r²SCAN's, as it was by 1.5 to 2 eV in our tests of three dioxides.", "Its band edges weren't searched for again with spin–orbit coupling, so its gap with that may be too wide."]}, "run_times": {"relaxation_and_ground_state": ["The learned potential PET-OMat, first guess at the structure, which DFT may not use (20 atoms): 10 s on 4 vCPUs (Intel Xeon).", "r²SCAN single point, 8 runs: from 10 s (20 atoms, 3×3×3 k-mesh, light settings) to 53 s (20 atoms, 5×5×5 k-mesh, spin-polarised) on 4 vCPUs (Intel Xeon), summing to 4.2 min.", "r²SCAN single point, 6 runs (spin-polarised): from 9 s (20 atoms, 3×3×3 k-mesh, light settings) to 64 s (40 atoms, 108 k-points) on 16 vCPUs, summing to 3.1 min.", "r²SCAN relaxation (20 atoms, 32 k-points, spin-polarised, 4 steps): 87 s on 4 vCPUs (Intel Xeon).", "r²SCAN single point with band energies, 3 runs (40 atoms, spin-polarised): from 28 s (3×3×3 k-mesh, bands at 7 k-points) to 89 s (108 k-points, bands at 27 k-points) on 16 vCPUs, summing to 2.5 min.", "r²SCAN+SOC single point with band energies (40 atoms, 3×3×3 k-mesh, bands at 7 k-points): 3.6 min on 16 vCPUs (AMD EPYC).", "Together these used 2.8 vCPU-hours."]}}